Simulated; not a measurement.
{"formula": "TbWB4", "space_group": "Pbam", "property": "elastic stiffness", "method": {"name": "r²SCAN, from the stresses under strains of about 1% with the atoms relaxed, at 0 K", "program": "our DFT code", "known_error": "In our tests of r²SCAN on semiconductors and insulators without moments, the bulk modulus was typically 6% from the measured one (167 crystals), and the shear modulus 4%, mostly too high (57)."}, "notes": ["The constants are the independent ones, in Voigt's notation, with x along a and y in the plane of a and b.", "The first three moduli are a polycrystal's, as Hill's means of Reuss's and Voigt's bounds, and they give the sound speeds and the Debye temperature. The hydrostatic bulk modulus is a single crystal's, in the limit of zero pressure. The minimum conductivity is Cahill's estimate of what vibrations alone would carry in the same solid fully disordered, at high temperature, and isn't the crystal's.", "An elastically stable crystal can still have unstable vibrations.", "With 4f held in the core, any softening from those electrons' order or their response to a strain is left out. In our tests on 19 such crystals of trivalent lanthanides, eight of them elements, the bulk modulus was typically 4% from the measured one.", "The values leave out spin–orbit coupling.", "The remaining notes are on the crystal's structure and ground state.", "Tb is calculated as trivalent, with its 4f electrons held in the core, so their moment and levels are left out. Its PAW file is pslibrary's, regenerated with an added f projector that was set by agreement with VASP.", "In an intermetallic compound, boride, carbide or silicide of a transition metal, the gap in r²SCAN can be too wide as well as too narrow.", "The ground state's values with spin–orbit coupling are our DFT code's without it, plus the changes that VASP finds in r²SCAN, since our DFT code can't add it with our PAW files that hold 4f electrons in the core."], "values": {"bulk_modulus_GPa": 230, "shear_modulus_GPa": 208, "young_modulus_GPa": 479, "poisson_ratio": 0.15, "elastically_stable": true, "elastic_constants_GPa": {"C11": 510, "C12": 84.9, "C13": 106, "C22": 506, "C23": 115, "C33": 447, "C44": 220, "C55": 217, "C66": 220}, "density_g_per_cm3": 10.0, "hydrostatic_bulk_modulus_GPa": 230, "bulk_modulus_bounds_GPa": [230, 231], "shear_modulus_bounds_GPa": [207, 208], "universal_anisotropy_index": 0.04, "bulk_over_shear_modulus": 1.11, "young_moduli_along_x_y_z_GPa": [478, 469, 406], "linear_compressibilities_along_x_y_z_per_TPa": [1.41, 1.39, 1.55], "longitudinal_sound_speed_km_per_s": 7.11, "transverse_sound_speed_km_per_s": 4.55, "mean_sound_speed_km_per_s": 5.0, "debye_temperature_K": 676, "minimum_lattice_thermal_conductivity_W_per_m_K": 1.9}, "structure": {"cell": {"a": 6.034, "b": 11.665, "c": 3.627}, "sites": [["Tb", "4g", 0.127, 0.1495, 0], ["W", "4g", 0.1296, 0.4161, 0], ["B", "4h", 0.0242, 0.6928, 0.5], ["B", "4h", 0.1135, 0.5471, 0.5], ["B", "4h", 0.1344, 0.968, 0.5], ["B", "4h", 0.2144, 0.814, 0.5]], "relaxed_in": "r²SCAN", "starting_structure": "a calculated one from the Materials Project"}, "ground_state": {"method": "r²SCAN", "program": "our DFT code", "energy_above_hull_meV_per_atom": 0, "magnetic_order_without_4f_moments": "none"}, "run_times": {"this_property": ["Our DFT code, r²SCAN relaxation in a fixed cell for the elastic constants, 6 runs (24 atoms, 1,254 k-points, 5 steps): 3.2 to 4.3 min each on 16 vCPUs (AMD EPYC), summing to 23 min."]}}